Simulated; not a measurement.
{"material": "amorphous Ge₁₇Se₈₃", "nominal_atomic_percent": {"Ge": 17.0, "Se": 83.0}, "how_its_cells_were_made": "A learned potential (a NEP) cooled 6 melts of about 100 atoms (starting temperature 1200 K) at 0.7 K/ps, under 0.3 GPa, and another, PET-MAD, annealed them. VASP, in r²SCAN+rVV10 without spin, then relaxed each glass's atoms and volume at 0 K. The melts were cooled under a load, which was chosen to bring six trial glasses near their measured densities. So fast a quench leaves more disorder than a real glass has, and the composition may really crystallise or unmix.", "cells": 6, "density": {"method": "The volume that VASP's r²SCAN+rVV10 gave after the learned potential's quench.", "known_error": "It was about 4% under the measured density in 32 chalcogenide glasses and films.", "g_per_cm3": 4.16}, "thermal_conductivity": {"method": "Calculated by the harmonic theory of Allen and Feldman, in r²SCAN+rVV10 without spin, by our plane-wave PAW DFT code. That relaxed each cell's atoms again at its volume, to 0.003 eV/Å, and found its force constants by perturbation theory, at 300 eV and Γ. They were interpolated to 4×4×4 wavevectors, with the long-ranged forces of the Born charges. A mode's diffusivity sums its couplings to the others by the heat flux, and we gave that sum's delta function a Gaussian's standard deviation of 0.37 to 0.38 meV, which is four spacings of the lower half of the modes. The modes have Bose–Einstein statistics, and the structure is frozen at every temperature. Anharmonicity, the long free paths of sound waves, any electrons' heat and a film's interfaces are left out.", "known_error": "It usually reads low, and it failed its check on changes. For about 35 chalcogenide glasses and films at room temperature, it gave a median of about 0.75 of the measured value, and 0.6 to 1.15 for eight in ten. Most bulk selenides read about 0.7, as did Ge₂Sb₂Te₅, the best-measured film, while one laboratory's films and two Te-rich glasses mostly read high. It followed the changes among bulk Ge–Ga–Se glasses, but among like tellurides it did worse than assuming none. Other temperatures are unchecked, and many such glasses soften or crystallise below 600 K.", "numerical_tests": "In tests on about ten chalcogenide cells, another k-point moved the value at 300 K by up to 4%, and the recommended 500 eV by about 1% at most. Leaving out the Born charges' forces lowered it by 2 to 6%. VASP's force constants, with our own sum, gave 7% more in one cell. Twice the atoms moved GeSe₂'s by −1 ± 3%.", "at_300_k_w_per_m_k": 0.125, "its_standard_error_over_the_cells": 0.004, "by_cell_at_300_k_w_per_m_k": {"1": 0.131, "2": 0.111, "3": 0.13, "4": 0.112, "5": 0.136, "6": 0.129}, "thermal_diffusivity_at_300_k_mm2_per_s": 0.0991, "by_temperature_w_per_m_k": {"100 K": 0.113, "150 K": 0.12, "200 K": 0.123, "250 K": 0.124, "300 K": 0.125, "400 K": 0.126, "500 K": 0.126, "600 K": 0.126}}, "minimum_thermal_conductivity": {"method": "Cahill and Pohl's formula, for comparison, with the speeds of sound from Voigt's averages of VASP's r²SCAN+rVV10 elastic constants. For those a learned potential proposed how the ions follow a strain.", "known_error": "It reads high. For about 35 chalcogenides, the value at 300 K was a median 1.3 times the measured one, and 1.1 to 2.1 for eight in ten. Such cells' Young's moduli average about 14% under the measured ones, so the speeds are probably a little low.", "longitudinal_and_transverse_speeds_km_per_s": [1.98, 1.05], "at_300_k_w_per_m_k": 0.23, "at_high_temperature_w_per_m_k": 0.23}, "thermodynamics": {"method": "Our harmonic sums over the same r²SCAN+rVV10 modes of our DFT code, at constant volume.", "known_error": "They weren't checked against measurements. They leave out anharmonicity, expansion, the glass transition and the configurational entropy.", "heat_capacity_j_per_g_k": {"100 K": 0.221, "150 K": 0.263, "200 K": 0.285, "250 K": 0.296, "300 K": 0.303, "400 K": 0.31, "500 K": 0.314, "600 K": 0.316}, "vibrational_entropy_at_300_k_j_per_k_and_mole_of_atoms": 42.1, "zero_point_energy_mev_per_atom": 26.8}, "vibrations": {"method": "Our sums over the same harmonic r²SCAN+rVV10 modes and Allen–Feldman diffusivities of our DFT code, with the cells pooled. A participation ratio is 1 where all atoms share a mode's energy equally.", "known_error": "They weren't checked against measurements. In four cells of various glasses, VASP's wavenumbers agreed within about 5 cm⁻¹ (root mean square). So small a cell describes the lowest band poorly, and overstates a localised mode's participation ratio.", "columns": ["per cent of the modes", "their mean diffusivity in mm²/s", "per cent of the conductivity at 300 K", "their mean participation ratio at Γ", "per cent of the infrared intensity at Γ, by the Born charges of every cell"], "by_wavenumber_per_cm": {"0 to 20": [3.7, 0.374, 14.6, 0.43, 0.1], "20 to 40": [10.1, 0.245, 26.3, 0.47, 0.5], "40 to 60": [10.6, 0.169, 18.9, 0.45, 1.0], "60 to 80": [10.2, 0.13, 14.0, 0.42, 1.6], "80 to 100": [9.7, 0.098, 10.0, 0.4, 3.0], "100 to 120": [9.0, 0.066, 6.2, 0.36, 2.8], "120 to 140": [6.3, 0.04, 2.6, 0.27, 2.1], "140 to 160": [1.4, 0.017, 0.2, 0.17, 0.3], "160 to 180": [0.1, 0.0, 0.0, 0.06, 0.1], "180 to 200": [4.6, 0.007, 0.3, 0.09, 2.0], "200 to 220": [2.4, 0.006, 0.1, 0.08, 2.5], "220 to 240": [4.1, 0.009, 0.4, 0.08, 7.7], "240 to 260": [7.9, 0.023, 1.7, 0.14, 28.6], "260 to 280": [10.7, 0.03, 2.9, 0.19, 26.6], "280 to 300": [6.1, 0.022, 1.2, 0.12, 13.2], "300 to 320": [3.3, 0.015, 0.4, 0.09, 8.0]}}, "dielectric_response": {"method": "Perturbation theory in r²SCAN+rVV10 by our DFT code, on one shifted k-point, with the ions' part from the harmonic modes at Γ. One soft mode can dominate that part in a cell, so these are medians over every cell.", "known_error": "These weren't checked against measurements, and defect levels in a quenched cell's gap can inflate them. In 99 chalcogenide cells the electronic constant was a median 6% above that of a method in VASP, and the static one 9%. In cell 5, the program warned that the k-points may be too few for this response.", "electronic_dielectric_constant": 6.54, "static_dielectric_constant": 8.21, "mean_born_charges_e": {"Ge": 2.36, "Se": -0.48}}, "run_times": ["r²SCAN+rVV10 relaxation, perturbation theory with a field and Allen–Feldman sums in our DFT code, 6 runs (100 atoms): 1,018 to 1,687 s each on 16 vCPUs (AMD EPYC)."]}